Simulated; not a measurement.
{"formula": "BaHgBr4", "space_group": "I4_1/a", "property": "band gap", "method": {"name": "HSE06, without phonons or spin–orbit coupling, but for the values that name the coupling", "program": "dft", "known_error": "In our tests on 150 semiconductors to which it gave 1 to 4 eV, HSE06 missed the measured gap by 0.3 eV on average, and was up to about 1 eV too narrow in ionic ones."}, "notes": ["The change that spin–orbit coupling makes to the gap is from HSE06 made self-consistent with it.", "In our tests on 16 gaps under 4 eV, HSE06 with the coupling was 0.2 eV narrower than measured on average, and it can be 1 eV narrower in an ionic crystal."], "values": {"band_gap_eV": 3.49, "gap_type": "direct", "valence_top_at": "Γ", "conduction_bottom_at": "Γ", "least_direct_gap_eV": 3.49, "band_gap_with_spin_orbit_eV": 3.33, "least_direct_gap_with_spin_orbit_eV": 3.33}, "structure": {"origin_choice": 2, "cell": {"a": 7.253, "c": 15.722}, "sites": [["Ba", "4a", 0, 0.25, 0.125], ["Hg", "4b", 0, 0.25, 0.625], ["Br", "16f", 0.1732, 0.0079, 0.2862]], "relaxed_in": "r²SCAN+rVV10", "starting_structure": "a calculated one from the Alexandria database"}, "ground_state": {"method": "r²SCAN+rVV10", "program": "dft", "energy_above_hull_meV_per_atom": 34, "band_gap_eV": 2.76, "band_gap_with_spin_orbit_eV": 2.63, "magnetic_order": "none"}, "run_times": {"this_property": ["HSE06 single point with band energies (12 atoms, 32 k-points, bands at 3 k-points): 27 s on 16 vCPUs (Intel Xeon).", "HSE06 single point (12 atoms, 16 k-points): 14 s on 16 vCPUs (Intel Xeon).", "HSE06+SOC single point (12 atoms, 16 k-points): 1.8 min on 16 vCPUs (Intel Xeon).", "Together these used 40 vCPU-minutes."]}}